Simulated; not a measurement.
{"formula": "Ca3GeS4", "space_group": "Pmm2", "property": "band gap under pressure", "method": {"name": "r²SCAN, from cells of slightly less and more volume with the shape and atoms relaxed, at 0 K", "program": "dft", "known_error": "In our tests of r²SCAN on nine mostly stiff crystals without moments, the gap's dE/d ln V was on average 1.0 eV from the measured one and its dE/dP 7 meV per GPa, though a soft crystal's error per GPa can be many times that."}, "notes": ["The remaining notes are on the crystal's structure and ground state.", "The gap in r²SCAN is typically 20 to 30% too narrow, by our tests."], "values": {"gap_slope_with_pressure_meV_per_GPa": -42.0, "gap_slope_with_log_volume_eV": 2.44, "least_direct_gap_slope_with_log_volume_eV": 2.4, "hydrostatic_bulk_modulus_GPa": 58.1}, "structure": {"cell": {"a": 3.962, "b": 11.329, "c": 4.04}, "sites": [["Ca", "1a", 0, 0, 0], ["Ca", "2h", 0.5, 0.2525, 0.4954], ["Ge", "1b", 0, 0.5, 0.0275], ["S", "1c", 0.5, 0, 0.4998], ["S", "1d", 0.5, 0.5, 0.415], ["S", "2g", 0, 0.2529, 0.9978]], "relaxed_in": "r²SCAN", "starting_structure": "a calculated one from the Open Quantum Materials Database"}, "ground_state": {"method": "r²SCAN", "program": "dft", "energy_above_hull_meV_per_atom": 61, "band_gap_eV": 1.35, "magnetic_order": "none"}, "notes_on_the_results": {"notes": ["With 2% less and more volume (steps of 0.02 in ln V), and the shape and atoms relaxed, the pressure changes by +1.21 and −1.11 GPa, which is a bulk modulus of 58.1 GPa. Each 1% of volume changes a by 0.30%, b by 0.34% and c by 0.36%.", "The r²SCAN gap changes by −50 meV when squeezed and by +48 meV when stretched, so dE/d ln V is 2.44 eV and dE/dP is −42.0 meV per GPa.", "The least direct gap changes by −49 meV when squeezed and by +47 meV when stretched, so its dE/d ln V is 2.40 eV and its dE/dP is −41.3 meV per GPa."]}, "run_times": {"this_property": ["r²SCAN relaxation in a fixed cell, 6 runs (8 atoms, 200 k-points): from 8 s (1 step) to 19 s (4 steps) on 16 vCPUs (AMD EPYC), summing to 75 s.", "r²SCAN single point with band energies, 3 runs (8 atoms, 50 k-points, bands at 49 k-points): 15 to 16 s each on 4 vCPUs (AMD EPYC), summing to 46 s.", "Together these used 23 vCPU-minutes."]}}